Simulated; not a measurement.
{"formula": "Ni2FeSe4", "space_group": "C2/m", "property": "magnetic ground state among collinear orders", "method": {"name": "r²SCAN", "program": "dft", "known_error": "On metals of V to Ni other than oxides and halides in our tests, it told rightly whether a magnet has a net moment or is an antiferromagnet in 82 of 96, made strong magnets' net moments 14% too large on average, and gave moments to 13 of 22 that have no magnetic order. Its competing phases and elements may have used any of our builds. Put on one zero, their energies agreed within 0.13 meV per atom in nine of ten, but about one magnetic run in fifty ended in another state."}, "notes": ["The moments are spins alone, and a site's is that within a sphere whose radius is about 0.4 of its atom's shortest bond.", "Moments that are too large can reverse the polarisation's sign, as they do in iron.", "A real form can lie above another if it is made at high pressure or temperature. DFT can also misrank two forms, as r²SCAN puts rutile above anatase, and hcp Co above bcc.", "In our tests r²SCAN made most magnetic metals' net moments too large, a few by over half. A weak moment can be several times too large, and even a large one may not be real.", "Without a U, r²SCAN can turn an insulating sulfide or selenide with moments into a metal, as r²SCAN did GaV₄S₈ in our tests, though most such metals had no gap in HSE06 either."], "caution": "Some of these results are doubtful; see the notes after them.", "structure": {"cell": {"a": 12.663, "b": 3.611, "c": 6.262, "beta": 119.21}, "sites": [["Ni", "4i", 0.2586, 0, 0.2729], ["Fe", "2a", 0, 0, 0], ["Se", "4i", 0.1264, 0, 0.4553], ["Se", "4i", 0.3645, 0, 0.0294]], "relaxed_in": "r²SCAN", "starting_structure": "a calculated one from the Alexandria database"}, "values": {"magnetic_order": "ferrimagnetic", "kind_of_order_is_decided_in_this_method": true, "net_moment_μB_per_formula_unit": 1.77, "magnetisation_T": 0.17, "site_moments_μB": {"Ni": -0.85, "Fe": 3.31}, "spin_polarisation_at_fermi_level_percent": -63, "list_of_orders": [{"order": "parallel spins on Fe with Ni opposed", "energy_meV_per_magnetic_atom": 0}, {"order": "spins opposed in none of the Fe–Fe pairs at 3.61 Å, all at 6.27 Å and all at 6.57 Å", "energy_meV_per_magnetic_atom": 27}, {"order": "spins opposed in none of the Fe–Fe pairs at 3.61 Å, all at 6.27 Å and none at 6.57 Å", "energy_meV_per_magnetic_atom": 34}, {"order": "spins opposed in all of the Fe–Fe pairs at 3.61 Å, none at 6.27 Å and half at 6.57 Å", "energy_meV_per_magnetic_atom": 62}]}, "ground_state": {"method": "r²SCAN", "program": "dft", "energy_above_hull_meV_per_atom": 48}, "notes_on_the_results": {"notes": ["By their coarse meshes of k-points, the list's energies can be several meV off.", "The polarisation is averaged over about 0.1 eV, and is negative since it favours the minority spin.", "The crystal's relaxation moved far from the starting structure.", "The crystal's relaxation began in space group P-1 with 7 atoms in the primitive cell, and ended within 0.03 Å of the higher symmetry of space group C2/m.", "Another structure of this formula, one built by analogy in space group Fd-3m, lies 44 meV per atom below the crystal.", "Spins are opposed in all of the Fe–Ni pairs at 2.86 Å and in none of the Ni–Ni pairs at 3.46 Å.", "This is the lowest state found from 19 collinear starts. The list's distances and energies, per Ni or Fe atom, are from rougher runs with fewer k-points, on the structure relaxed from parallel spins. With the two compared states relaxed and with the full k-points, the best other state whose large spins aren't parallel lies 25 meV per Ni or Fe atom higher. The list leaves out further states, from +78 up.", "By our own fit to the orders' energies, the couplings compete. So a non-collinear order, which this search leaves out, may be lower."]}}